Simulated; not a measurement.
{"step": "cyclo[CCHCHCH(O)CHCH]* → cyclo[CCCHCH(O)CHCH]* + H*", "face": "Ru(10-15)", "about": "Part of a network of reactions for the thermal atomic layer deposition of Ru on itself. The slab was cut from the crystal at rev-vdW-DF2's lattice (a = 2.711, c = 4.276 Å), and is 7.2 Å thick, with its lowest 50% of atoms held. It has narrow (0001) terraces, between steps of both close-packed sorts. In rev-vdW-DF2's tests of this slab with Cl, CO and an adatom, a finer k-mesh than the energies' moved an energy of adsorption by up to 0.01 eV (0.6%), a wider cell (where the site was the same) by 0.01 eV (0.6%), and more held layers by 0.13 eV (7.0%), where the percentages are of those energies' mean size.", "method": "Plane-wave PAW DFT in our DFT code. rev-vdW-DF2 made the structures and vibrations, from starts that learned potentials proposed, and r²SCAN+rVV10, optB88-vdW and RPBE are single points on those structures. optB88-vdW is close kin to rev-vdW-DF2, so their agreement shows little, and RPBE has no dispersion, so it binds large fragments too weakly. A star marks what is adsorbed. Each fragment is alone in its cell on a clean face, where a film that grows is crowded and rough. Energies are electronic, with no zero-point energy unless they say so. The slab is Ru80, with its lowest 40 atoms held, in a cell of 1.35 nm² by 22.5 Å, with a dipole correction. Its k-mesh is 2×2 shifted for structures and 3×3 for energies, which are extrapolated from a Gaussian smearing of 0.2 eV. Each energy had a search for lower electronic states. rev-vdW-DF2's also tested for a magnet, and the other methods have spin only where it found one. Wavenumbers are with the slab held still, so by the reduced mass the stretch of a bond to one of its atoms is too low, by up to about half where that atom is much the lighter. Reactants and products are each at their lowest found, and apart, from runs that aren't among those timed here. Atoms count as bonded within 1.22 times the sum of their covalent radii plus 0.1 Å, and hollows of different stacking aren't told apart.", "search": "The learned potential PET-MAD began 18 scans and 40 guesses with the bonds half made, and refined the lowest, which it also tried at 24 other places. Another learned potential climbed from 32 copies of the lowest tops. A second search began from a low pose of cyclo[CCHCHCH(O)CHCH]* that DFT had relaxed. DFT tried 5 of the lowest paths, and a lower one may exist. Moves between sites and conformers are taken to be faster than the step. One calculator jumped between all these structures, which is the likely cause of any warning on its trajectory's energy.", "known_errors": ["Against 15 barriers of small molecules on Ru, Rh, Ir and NiAl, derived from measurements (three are those of functionals that match molecular beams, one of them RPBE), the mean absolute error was 0.41 eV (46% of the mean size) in rev-vdW-DF2, 0.50 (55%) in r²SCAN+rVV10, 0.35 (39%) in optB88-vdW and 0.16 (18%) in RPBE. On average rev-vdW-DF2 put the 7 from the gas 0.56 eV (77%) too low, the 5 splittings on the surface 0.29 eV (31%) too low and the 3 recombinations 0.28 eV (22%) too high. In rev-vdW-DF2, 29 differences between them of over 0.2 eV (0.87 on average) were 58% off, and 86% had the right sign. So rev-vdW-DF2 missed our pass mark (0.2 eV and 25%, with differences under 50% off and 85% right in sign). RPBE met it. Trends between faces are barely tested. No measured case had a halogen, a precursor or a large ligand, or was on Mo or a silicide.", "A random 162 steps were searched again on PET-MAD alone, about three times as hard and from another seed. In rev-vdW-DF2 its top was over 0.1 eV lower (about 14% of a typical barrier) in 24, and that much higher in 11. Only 10 of the lower ones were converged saddles that lead to the products, and those were at most 0.5 eV lower.", "As a test of the program alone, VASP made r²SCAN+rVV10 single points on the same structures for 1099 steps of smaller fragments without spin. Its barriers differed from our DFT code's by a mean 0.004 eV (0.6% of their mean size), and by at most 0.03."], "outcome": "The top is a saddle that was converged on DFT's forces, with a negative curvature along its mode. DFT relaxations from its two sides gave the structures before and after it. Those could stop at 0.05 eV/Å, so either may be a shelf and no true minimum.", "top_above_the_reactants_eV": {"rev-vdW-DF2": 0.73, "r²SCAN+rVV10": 0.74, "optB88-vdW": 0.84, "RPBE": 0.88, "range": "0.15 eV, 19% of their mean size (0.11 eV without RPBE)"}, "reaction_energy_eV": {"rev-vdW-DF2": -0.09, "r²SCAN+rVV10": -0.14, "optB88-vdW": 0.01, "RPBE": 0.06, "range": "0.20 eV, of values near zero (0.15 eV without RPBE)", "signs": "differ, but only by RPBE's"}, "rates": {"about": "By transition-state theory, at kT/h over the highest in free energy of the top and the two sides, with no tunnelling, diffusion or count of equivalent paths. Where two fragments meet, a constant is per site, and is to be multiplied by both coverages. The adsorbate's atoms vibrate harmonically on a rigid slab, with imaginary modes and those under 50 cm⁻¹ raised to that, which understates the entropy of what is loosely bound.", "°C": [200, 300, 400], "forward": {"rev-vdW-DF2_zero_point_change_to_the_top_eV": -0.18, "rev-vdW-DF2_prefactor_over_the_top_at_300_°C_per_s": "9.2e+12", "log10_rate_constant_per_s": {"rev-vdW-DF2": [7.1, 8.2, 9.0], "r²SCAN+rVV10": [6.9, 8.1, 8.9], "optB88-vdW": [5.9, 7.2, 8.1], "RPBE": [5.4, 6.8, 7.8], "range": [1.7, 1.4, 1.2], "range_without_RPBE": [1.2, 1.0, 0.9]}}, "backward": {"rev-vdW-DF2_zero_point_change_to_the_top_eV": -0.04, "rev-vdW-DF2_prefactor_over_the_top_at_300_°C_per_s": "8.2e+12", "log10_rate_constant_per_s": {"rev-vdW-DF2": [4.6, 6.1, 7.1], "r²SCAN+rVV10": [3.9, 5.5, 6.7], "optB88-vdW": [4.5, 6.0, 7.0], "RPBE": [4.6, 6.1, 7.1], "range": [0.7, 0.6, 0.4], "range_without_RPBE": [0.7, 0.6, 0.4]}}}, "in_rev-vdW-DF2": {"apart": {"cyclo[CCHCHCH(O)CHCH]*": "O to 1 Ru; C to 1 Ru (×4); C to 2 Ru", "H*": "H to 2 Ru", "cyclo[CCCHCH(O)CHCH]*": "O to 2 Ru; C to 1 Ru (×3); C to 3 Ru; C to 2 Ru"}, "along_the_path": {"before": {"eV_against_the_top_on_the_structures_mesh": -0.7, "parting_C9–H10_Å": 1.1, "bonded": "O to 1 Ru; C to 1 Ru (×4); C to 2 Ru"}, "top": {"eV_against_the_top_on_the_structures_mesh": 0.0, "parting_C9–H10_Å": 1.65, "bonded": "O to 1 Ru; C to 1 Ru (×3); C to 2 Ru; C to 3 Ru; H to 2 Ru"}, "after": {"eV_against_the_top_on_the_structures_mesh": -0.6, "parting_C9–H10_Å": 3.9, "bonded": "O to 2 Ru; C to 1 Ru (×3); C to 2 Ru; C to 3 Ru; H to 2 Ru"}}, "at_the_top": {"bonds_to_the_slab_Å": {"O1–Ru(s)": [2.02], "C4–Ru(s)": [2.3], "C6–Ru(s)": [2.4], "C8–Ru(s)": [2.09, 2.11], "C9–Ru(s)": [2.19, 2.25, 2.51], "H10–Ru(s)": [1.81, 1.88], "C11–Ru(s)": [2.15]}, "own_bonds_Å": {"O1–C2": 1.46, "C2–C4": 1.52, "C4–C6": 1.42, "C6–C8": 1.47, "C8–C9": 1.46, "C2–C11": 1.52, "C9–C11": 1.44}, "bader_charge_e": -1.3, "bader_charges_e": {"O1": -0.94, "C2": 0.47, "C4": -0.13, "C6": -0.09, "C8": -0.29, "C9": -0.24, "C11": -0.14}, "work_function_eV": {"clean": 4.87, "with_it": 4.63}, "d_band_centre_of_the_bonded_atoms_when_clean_eV": -1.45, "largest_move_of_a_slab_atom_Å": 0.16, "wavenumbers_cm-1": "722i 98 192 213 258 353 361 413 444 475 508 554 574 659 737 766 791 830 853 869 908 936 970 1076 1141 1196 1228 1244 1248 1308 1323 1364 2859 2958 3005 3039", "structure_Å": "O1 0.00 0.00 1.67; C2 1.38 0.37 1.95; H3 1.50 0.24 3.04; C4 1.70 1.81 1.57; H5 1.20 2.55 2.20; C6 2.99 2.15 1.08; H7 3.35 3.17 1.26; C8 3.94 1.18 0.54; C9 3.41 -0.17 0.43; H10 4.53 -1.38 0.37; C11 2.26 -0.60 1.17; H12 2.22 -1.65 1.53; Ru(s) -0.74 0.83 -0.01; Ru(s) 1.30 2.44 -0.61; Ru(s) 3.62 1.38 -1.54; Ru(s) 5.87 1.60 -0.14; Ru(s) 3.95 -1.34 -1.34; Ru(s) 1.55 -0.28 -0.83; Ru(s) 6.32 -1.09 -0.12"}}, "run_times": ["a search for a fragment's poses with the learned potential PET-MAD (92 atoms): 676 s on 16 vCPUs (Intel Xeon).", "a search for a step's saddles with the learned potential PET-MAD, 2 runs (92 atoms): 1,129 to 1,197 s each on 16 vCPUs (AMD EPYC, Intel Xeon).", "rev-vdW-DF2 search for a saddle and its ends in our DFT code, with the learned potential PET-MAD choosing the steps, 2 runs (92 atoms): 1,040 to 2,231 s each on 16 vCPUs (AMD EPYC).", "rev-vdW-DF2 relaxation of a slab in our DFT code (80 atoms): 45 s on 16 vCPUs (AMD EPYC).", "rev-vdW-DF2 single point on a slab in our DFT code, with a search for lower electronic states, 3 runs (80 to 92 atoms): 29 to 1,307 s each on 16 vCPUs (AMD EPYC, Intel Xeon).", "r²SCAN+rVV10 single point on a slab in our DFT code, with a search for lower electronic states, 2 runs (80 to 92 atoms): 156 to 358 s each on 16 vCPUs (AMD EPYC, Intel Xeon).", "optB88-vdW single point on a slab in our DFT code, with a search for lower electronic states, 2 runs (80 to 92 atoms): 54 to 79 s each on 16 vCPUs (AMD EPYC).", "RPBE single point on a slab in our DFT code, with a search for lower electronic states, 2 runs (80 to 92 atoms): 37 to 85 s each on 16 vCPUs (AMD EPYC, Intel Xeon).", "searches for saddles and their ends with a learned potential, and not DFT (92 atoms): 18 s on one shared H100.", "rev-vdW-DF2 force constants of an adsorbate by finite differences in our DFT code, 2 runs (92 atoms): 924 to 1,263 s each on 16 vCPUs (AMD EPYC, Intel Xeon)."]}